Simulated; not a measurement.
{"formula": "RbCrMo2O8", "space_group": "P-3", "property": "refractive index and optical absorption", "method": {"name": "r²SCAN+U by independent particles, moved to HSE06's gap, without excitons, local fields, phonons or spin–orbit coupling", "program": "dft", "known_error": "We have no test on magnets, and in our tests on 54 other crystals with direct gaps over 1.2 eV, it missed the refractive index measured below the gap by 3% on average."}, "notes": ["In a magnet one shift for all transitions is crude, and those within an ion's own shell, which colour many such crystals, are missing.", "The onsets share the error of HSE06's gap. In our tests on 44 magnetic insulators of 3d metals, HSE06 missed the measured gap, mostly an edge of absorption, by 0.7 eV on average, and was usually too wide.", "Coordinates of k are in the reciprocal axes of the conventional cell.", "The remaining notes are on the crystal's structure and ground state.", "In our tests on oxides, the gap in r²SCAN with a U missed measured ones by 0.5 eV on average, and was about as often too wide as too narrow.", "r²SCAN+U can choose the wrong magnetic order, or give one to a crystal that really has none."], "caution": "The crystal's structure or ground state is in some doubt; see the notes after the results.", "values": {"refractive_index_at_long_wavelengths": 1.9, "electronic_permittivity": 3.61, "refractive_index_at_589_nm": 1.95, "birefringence_at_long_wavelengths": 0.002, "birefringence_at_589_nm": 0.004, "abbe_number": 27, "onset_of_direct_absorption_at_1_per_μm_eV": 4.47, "onset_above_band_gap_eV": 0.32, "onset_of_direct_absorption_at_10_per_μm_eV": 4.48, "direct_absorption_at_589_nm_per_μm": 0, "efficiency_of_an_ideal_solar_cell_0.5_μm_thick_by_direct_absorption_percent": 0.0}, "structure": {"cell": {"a": 5.539, "c": 7.595}, "sites": [["Rb", "1a", 0, 0, 0], ["Cr", "1b", 0, 0, 0.5], ["Mo", "2d", "1/3", "2/3", 0.2776], ["O", "2d", "1/3", "2/3", 0.0507], ["O", "6g", 0.0935, 0.3213, 0.3481]], "relaxed_in": "r²SCAN+U (U = 1 eV on Cr and 2.7 eV on Mo)", "starting_structure": "a calculated one from the Open Quantum Materials Database"}, "ground_state": {"method": "r²SCAN+U", "program": "dft", "energy_above_hull_meV_per_atom": 0, "magnetic_order": "ferromagnetic", "kind_of_order_is_decided_in_this_method": false}, "notes_on_the_results": {"notes": ["Every transition is moved up by 1.33 eV, which makes the least direct gap 4.47 eV, as in HSE06. The band gap in HSE06 is 4.15 eV, and without a phonon or the flip of a spin nothing is absorbed between the two.", "The transition across r²SCAN+U's least direct gap, at a point near k = (0.44, −0.11, 0.44), is weak: its Kane energy 2|p|²/m is 0.18 eV, as a mean over polarisations (0.27 across c and 0.00 along c). The first transition at that point whose mean Kane energy is 1 eV or more lies 1.55 eV higher. But absorption is strong just above that gap, so the transition across the least direct gap doesn't describe the edge.", "The polarisations' onsets lie close together: their spread, from where one reaches 1 per μm to where all do, is 0.02 eV.", "Up to 11 eV, the mean ε₂, smoothed by 0.1 eV, has 5 peaks, of which the lowest in energy and the most prominent are 0.89 at 4.6 eV, 5.8 at 6.5 eV, 5.9 at 7.1 eV and 3.9 at 10.6 eV.", "The remaining notes are on the crystal's structure and ground state.", "The crystal's relaxation moved far from the starting structure.", "The magnetic order is undecided, since the lowest states are too close to rank with confidence."]}, "run_times": {"this_property": ["HSE06 single point with band energies (12 atoms, 36 k-points, bands at 4 k-points, spin-polarised): 45 s on 16 vCPUs (Intel Xeon).", "r²SCAN+U single point with independent-particle optics (12 atoms, 192 k-points, 108 bands, k·p interpolation between the k-points, spin-polarised): 1.8 min on 16 vCPUs (Intel Xeon).", "r²SCAN+U single point with independent-particle optics (12 atoms, 192 k-points, 1 k-point for the optics, 36 empty bands, spin-polarised): 20 s on 16 vCPUs (Intel Xeon).", "Together these used 45 vCPU-minutes."]}}